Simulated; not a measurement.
{"film": "amorphous In–Zn oxide (In:Zn = 1:2)", "defect": "one added O", "series": "Added O atoms in amorphous In–Zn oxide (In:Zn = 1:2), from site to site", "method": "Plane-wave PAW DFT in our DFT code, at the one k-point (¼, ¼, ¼) and at the film's own fixed lattice. r²SCAN found the structures, with the middle of a smooth cutoff at 330 eV in the searches and then at 540 eV. HSE06, DD-PBE0 and HISS are single points at those structures, at 510 eV. DD-PBE0 has 1/ε∞ = 0.249 of exact exchange, by the film's calculated ε∞, and HISS is a double range-separated hybrid. An even number of electrons was relaxed without spin, and then tested for a lower magnetic state in r²SCAN, but in the hybrids only at a peroxide's saddles with a narrow gap. \"HSE06, relaxed\" is no single point, but has each structure converged again in HSE06. At each charge DFT relaxed starting structures about the site. Where a first round of those gave a form of the wanted sort, with an even number of electrons, a learned potential proposed more. The lowest form of that sort was taken, which needn't be the lowest in the cell. Where hops were searched, it then settled, step by step, into any lower minimum that it reaches with its charge kept, either over less than 0.2 eV or, if that minimum is no hop away, by a way no higher than its lowest hop. The film wasn't annealed about it. At −2 the added O is an oxide ion like the rest, and is taken to be the one that is left over when all O are matched to the perfect film's sites by the least movement. At 0 two O are bonded, as a peroxide. The first starts lay within about 3.5 Å of the chosen O, and were followed wherever they relaxed to. The charge −1, which has one hole within 4.2 Å of the added O, was searched from their forms. A single hole counts as trapped if two atoms have at least 0.45 of its spin in r²SCAN, by Hirshfeld's moments. r²SCAN tends to spread a hole, and to distort the film too little about it. It may find none where a hybrid would, and the hybrids' single points may bind one too weakly. That, or a missed form, would make the correlation energy U too low. So a hole was also relaxed in HSE06 directly, with the metals pushed back from one O near the defect, and the spin set there. It began from r²SCAN's lowest minimum, or from the form with no hole, and r²SCAN's starts may include its result. In \"HSE06, relaxed\", levels and comparisons between sites take the lower of the two forms, unless that hole went over 4.2 Å away. Where it's over 0.1 eV the lower, those comparisons leave out the other methods' values that involve this charge, as a film's means always do. They leave out those values in every method where HSE06's hole didn't stay at the defect, and r²SCAN's lies over 0.2 eV above one that spread or went elsewhere. A formation energy has the Fermi level at the same method's conduction edge, counts O from ½O₂ at rest, and has Kumagai and Oba's correction for a charge's images. A level (q/q′) is the Fermi level at which those charges' lowest forms tie. Unless they say otherwise, levels are counted from the same method's conduction edge in the perfect cell, with its atoms at rest, so a positive one is in the band. The valence edge is that cell's highest filled level, and a level under it means that the holes would rather be in the band. Two charges' forms may lie at different places, and what is calculated from both then includes the energy of that move. The edges are from a 2×2×2 mesh through Γ. Electrons that spread over more than a quarter of the atoms are the band's, and give no value. Atoms' charges and spins, lengths and harmonic wavenumbers are r²SCAN's, the last with all but the defect's own atoms held. A free energy adds the ideal gases, those atoms' modes and an O₂'s spin states, less the chosen O's three modes for each O of the film that those atoms include or replace, and no other change in the film's vibrations or edges. To see whether the glass itself had relaxed, each of r²SCAN's forms was undone and relaxed, which can miss a gain. A form one hop away wasn't, and may include one. It's the end of a hop that was recorded, and others may end lower. In, Ga and Zn count as bonded to O, F or N within 2.65, 2.35 and 2.5 Å, and to Cl within 0.35 more. Two anions are bonded within 2.1 Å, or 2.3 with Cl. A metal's count of O leaves out an added O₂. Its bond to O is broken or made if it passes that length by 0.15 Å on both sides. Coordinates are in Å from the middle of the defect's anions, or from the O that has most of a lone hole, as are a form's distances to the chosen site and to other forms. The film's change leaves out any atom that is added or taken out, with its bonds.", "film's_making": "The film is modelled by 7 cubic, periodic and stoichiometric cells of 156 atoms, with no surface and no hydrogen of their own. A learned potential cooled each from a melt, at 10 K/ps from 1,900 to 700 K, at no pressure. 1 more of this film's cells was dropped for beginning to crystallise. r²SCAN relaxed the cells to zero pressure, though a cube keeps a shear stress of about 1 GPa, and aged them: it put a vacancy (neutral, and +2) or a proton at each O, or a hydride beside each metal atom, relaxed, undid that and relaxed again, and kept any form that was over 0.04 eV lower with no O–O or metal–metal bond. A wider search can still find lower ones. A sputtered or ALD film isn't made so, and its structure may differ.", "known_errors": "At 30 sites of ten such defects in three compositions, r²SCAN's search was repeated with up to twice the starts and other random shakes. Of their 55 forms, 51 kept their energy within 0.05 eV. The other four differed by 0.3 to 0.5 eV (20 to 35% of r²SCAN's mean gap), two each way, so a search can miss a lower form. In cells four times as large, relaxed again in r²SCAN at the lower cutoff and with no new search, 55 formation energies moved by 0.13 eV, and 39 levels by 0.12 (root mean squares; both about 9% of that gap). Those of charged added O, of two holes and of two trapped electrons moved by up to 0.5. At the same structures, 16 r²SCAN levels differed in VASP by 0.04 eV, and 47 formation energies by 0.08 (root mean squares; 3 and 6% of that gap). From each method's conduction edge, 27 two-electron levels of added O, and of N, F or Cl in an O's place, lay on average 0.60 eV higher in r²SCAN than in the RPA with G₀W₀'s edge, and 0.42 higher in HSE06 (20 and 14% of G₀W₀'s gap). DD-PBE0's and HISS's differed from the RPA's by 2 and 4% of it (root mean squares).", "lab_check": "No energy or level of this defect in an amorphous film was compared with a measurement, so those and their trends with composition are unchecked. We found no sound measured energy of a peroxide of In, Ga or Zn. In crystals, the enthalpies of making Li₂O₂, SrO₂ and BaO₂ from their metals' oxides and O₂ were compared with measured ones, at 298 K and with r²SCAN's harmonic modes. HSE06's were too high by 0.29 eV for each added O (a root mean square; 49% of their size), which misses our bar of 0.2 eV, DD-PBE0's by 49%, HISS's by 41% and r²SCAN's by 27%. HSE06's changes between metals were off by 17% of the measured changes, within our bar of 50%. HSE06's gap of amorphous InGaZnO₄ is 21% under measured ones, and DD-PBE0's and HISS's are 8 to 9% over.", "cell": {"atoms": "In24 Zn48 O84", "side_Å": 12.48, "film's_density_g/cm³": 6.17}, "site": "cell 4, site 102, an O that was chosen at random, apart from its cell's others", "cell's_gap_eV": {"r²SCAN": 0.91, "HSE06": 2.02, "DD-PBE0": 2.7, "HISS": 2.91}, "calculated_static_permittivity_in_the_correction": 14.1, "charges": [{"charge": "0", "starting_structures": "45", "it_is": "a peroxide ion", "bonds": ["O–O at 1.479 Å"], "its_anions": [{"atom": "O", "Bader_charge_e": -0.71}, {"atom": "O", "its_metals_(and_how_many_O_each_has)": "Zn at 2.06 Å (4 O), Zn at 2.12 Å (4 O), Zn at 2.18 Å (5 O)", "Bader_charge_e": -0.7}], "from_the_chosen_site_Å": 2.78, "film's_change": {"furthest_move": "Zn by 0.90 Å", "move_over_0.5_Å": "2 Zn and 1 O", "bonds_broken": "3 Zn–O", "bonds_made": "2 Zn–O"}, "atoms_within_3.5_Å_xyz": "O -0.40 0.44 0.45; O 0.40 -0.44 -0.45; Zn 0.65 0.96 -1.95; Zn -2.17 0.64 -0.40; In 0.89 1.85 1.29; Zn -0.79 -1.31 -1.97; Zn 1.80 -1.66 0.70; O 1.66 -0.15 2.07; Zn -1.23 -2.25 0.91; O -1.31 0.58 -2.31; O 1.45 2.30 -0.80; O -2.59 -1.25 -0.16; O 0.48 -3.11 0.37; O -1.45 -1.16 2.61; O 0.97 -2.00 -2.41", "its_own_atoms'_wavenumbers_cm⁻¹": [872, 599, 427, 342, 278, 248], "highest_filled_Kohn–Sham_level,_where_it's_over_the_valence_edge_and_lies_at_the_defect,_from_the_conduction_edge_eV": {"HSE06, relaxed": -1.92}, "to_add_for_a_free_energy_eV": {"against": "0.2 bar of O₂"}}, {"charge": "−1", "starting_structures": "17, of which 13 spread the hole over many atoms", "its_anions": [{"atom": "O", "its_metals_(and_how_many_O_each_has)": "Zn at 2.01 Å (5 O), In at 2.18 Å (5 O), In at 2.24 Å (6 O)", "Bader_charge_e": -1.12, "spin": 0.29}], "atoms_with_at_least_0.1_of_the_hole's_spin": [{"atom": "O", "its_metals_(and_how_many_O_each_has)": "Zn at 2.01 Å (5 O), In at 2.18 Å (5 O), In at 2.24 Å (6 O)", "Bader_charge_e": -1.12, "spin": 0.29, "is_the_defect's_own_atom": true}, {"atom": "O", "its_metals_(and_how_many_O_each_has)": "Zn at 1.90 Å (5 O), Zn at 1.91 Å (5 O), In at 2.10 Å (6 O)", "Bader_charge_e": -1.18, "spin": 0.19, "from_the_first_Å": 2.75, "is_the_defect's_own_atom": false}, {"atom": "Zn", "Bader_charge_e": 1.38, "spin": 0.11, "from_the_first_Å": 2.01, "is_the_defect's_own_atom": false}, {"atom": "O", "its_metals_(and_how_many_O_each_has)": "Zn at 1.92 Å (4 O), Zn at 1.96 Å (5 O), In at 2.18 Å (6 O)", "Bader_charge_e": -1.23, "spin": 0.11, "from_the_first_Å": 2.9, "is_the_defect's_own_atom": false}], "from_the_chosen_site_Å": 10.12, "film's_change": {"furthest_move": "O by 1.11 Å", "move_over_0.5_Å": "2 O and 1 Zn", "bonds_broken": "1 In–O", "bonds_made": "1 Zn–O"}, "atoms_within_3.5_Å_xyz": "O 0.00 0.00 0.00; Zn 0.64 -0.60 -1.81; In 2.08 0.38 0.52; In -0.58 -1.26 1.75; O 1.67 -1.36 1.58; O 0.88 -2.35 -1.12; O 1.30 2.33 0.83; O -1.49 0.67 2.28; Zn 0.63 2.53 -1.06; O -1.24 -0.78 -2.46; O 1.06 1.22 -2.41; In -2.52 1.31 0.57; Zn 0.06 1.84 2.29; O -1.40 2.52 -0.87; O -2.47 -1.75 0.81; In -2.53 -1.81 -1.24; Zn 1.47 -3.13 0.52", "of_which_the_images'_correction_in_r²SCAN_eV": 0.1, "the_hole_as_it_relaxed_in_HSE06_directly,_with_that_method's_lengths_and_spins": {"its_anions": [{"atom": "O", "its_metals_(and_how_many_O_each_has)": "Zn at 2.04 Å (5 O), In at 2.13 Å (6 O), Zn at 2.23 Å (5 O), In at 2.56 Å (6 O)", "spin": 0.63}], "atoms_with_at_least_0.1_of_the_hole's_spin": [{"atom": "O", "its_metals_(and_how_many_O_each_has)": "Zn at 2.04 Å (5 O), In at 2.13 Å (6 O), Zn at 2.23 Å (5 O), In at 2.56 Å (6 O)", "spin": 0.63, "is_the_defect's_own_atom": true}, {"atom": "O", "its_metals_(and_how_many_O_each_has)": "Zn at 1.90 Å (4 O), Zn at 1.93 Å (5 O), In at 2.08 Å (5 O)", "spin": 0.19, "from_the_first_Å": 2.27, "is_the_defect's_own_atom": false}], "from_the_chosen_site_Å": 8.29, "from_the_other_charges'_forms_Å": {"0": 6.6, "−2": 6.3}, "film's_change": {"furthest_move": "O by 0.43 Å"}}}, {"charge": "−2", "starting_structures": "48", "it_is": "an oxide ion", "its_anions": [{"atom": "O", "Bader_charge_e": -1.26}], "from_the_chosen_site_Å": 7.98, "film's_change": {"furthest_move": "O by 1.34 Å", "move_over_0.5_Å": "2 O", "bonds_broken": "1 In–O and 1 Zn–O", "bonds_made": "1 In–O and 1 Zn–O"}, "atoms_within_3.5_Å_xyz": "O 0.00 0.00 0.00; Zn -1.52 -0.64 1.15; Zn 1.74 1.02 -0.09; In -0.40 0.63 -1.99; In 1.08 -1.94 -0.58; O 1.44 -0.60 -2.20; O 1.27 -2.13 1.58; O -0.81 -2.48 -1.53; O -1.58 2.34 -1.29; O -3.06 -0.51 -0.07; O 2.69 0.47 1.51; O 1.38 2.86 0.55; O -1.93 0.55 2.70; Zn -0.38 3.46 -0.21", "its_own_atoms'_wavenumbers_cm⁻¹": [506, 419, 322], "of_which_the_images'_correction_in_r²SCAN_eV": 0.37, "to_add_for_a_free_energy_eV": {"against": "0.2 bar of O₂", "100 °C": 0.38}}], "between_the_charges'_forms_in_r²SCAN_Å": {"0 and −1": 7.8, "0 and −2": 8.0, "−1 and −2": 3.1}, "levels_from_the_conduction_edge_eV": {"(0/−2)": {"HSE06, relaxed": -0.61}, "(0/−1)": {"HSE06, relaxed": -0.12}, "(−1/−2)": {"HSE06, relaxed": -1.11}}, "those_levels_over_the_valence_edge_eV": {"(0/−2)": {"HSE06, relaxed": 1.48}, "(0/−1)": {"HSE06, relaxed": 1.97}, "(−1/−2)": {"HSE06, relaxed": 0.98}}, "correlation_energy_U,_the_second_electron's_level_less_the_first's_eV": {"HSE06, relaxed": -0.99}, "stablest_of_these_charges_at_the_conduction_edge,_before_any_hop": {"r²SCAN": "−2", "HSE06": "−2", "DD-PBE0": "−2", "HISS": "−2", "HSE06, relaxed": "−2"}, "those_methods_agree_on_it": true, "notes": ["At charge −2, this is the form into which it settled while its hops were searched, 0.40 eV under the first search's lowest in r²SCAN."], "note_on_the_runs": "A run of rough relaxations has up to four, with the time of all and the steps of the longest.", "run_times": ["rough r²SCAN relaxations of a search, in our DFT code, 49 runs (156 to 157 atoms): 128 to 1,227 s each on 4 vCPUs (AMD EPYC, AMD EPYC 9755, Intel Xeon).", "relaxations with a learned potential, and not DFT, 2 runs (157 atoms): 6 to 7 s each on one shared H100.", "r²SCAN relaxation and single point, in our DFT code, 8 runs (156 to 157 atoms): 169 to 487 s each on 8 vCPUs (AMD EPYC, AMD EPYC 9755, Intel Xeon).", "single points in HSE06, DD-PBE0, HISS, with the search for lower states, in our DFT code, 6 runs (157 atoms): 35 to 119 s each on one H100.", "HSE06 relaxation and single point, in our DFT code, 9 runs (157 atoms): 21 to 77 s each on one H100.", "r²SCAN force constants by finite differences, in our DFT code, 4 runs (156 to 157 atoms): 144 to 356 s each on 8 vCPUs (AMD EPYC, AMD EPYC 9755, Intel Xeon).", "the molecule O₂ in each method, in our DFT code (2 atoms): 65 s on one H200.", "rough r²SCAN relaxations of a search, in our DFT code (156 atoms): 7 s on one H200.", "r²SCAN relaxation and single point, in our DFT code (156 atoms): 18 s on one H200.", "single points in HSE06, DD-PBE0, HISS, with the search for lower states, in our DFT code (156 atoms): 35 s on one H200.", "HSE06 relaxation and single point, in our DFT code (156 atoms): 27 s on one H200.", "single points in r²SCAN, HSE06, DD-PBE0, HISS, with the search for lower states, in our DFT code (156 atoms): 111 s on one H200.", "single points in HSE06, with the search for lower states, in our DFT code (156 atoms): 34 s on one H200."]}